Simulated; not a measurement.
{"formula": "Sr2GeSe4", "space_group": "Ama2", "property": "quasiparticle band gap", "method": {"name": "G₀W₀ from r²SCAN, without phonons or spin–orbit coupling, but for the values that name the coupling", "program": "dft", "known_error": "In our tests on 44 semiconductors without heavy atoms, none an oxide, G₀W₀ from r²SCAN missed the measured band gap by 0.15 eV on average, and was more often too wide."}, "notes": ["For the gap with spin–orbit coupling, each band edge is moved as the coupling moves it in r²SCAN.", "Excitons absorb light below this gap: by some tens of meV in a covalent semiconductor, by up to several tenths of an eV in an oxide, and by 1 to 4 eV where molecular ions or separate groups, such as NO₂⁻ or VO₄³⁻, hold them.", "The DFT code gives the quasiparticle levels, and our own scripts extrapolate them in plane waves and k-points and interpolate them onto a denser mesh of k-points.", "Coordinates of k are in the reciprocal axes of the conventional cell."], "caution": "Some of these results are doubtful; see the notes after them.", "values": {"band_gap_eV": 3.33, "gap_type": "direct, or nearly so", "valence_top_at": "zone-boundary point k = (0, 1, 0)", "conduction_bottom_at": "zone-boundary point k = (0, 1, 0)", "least_direct_gap_eV": 3.33, "numerical_error_eV": 0.06, "quasiparticle_weight_at_valence_top": 0.77, "quasiparticle_weight_at_conduction_bottom": 0.8, "gap_between_the_same_states_in_r²SCAN_eV": 2.14, "gap_between_the_same_states_with_bare_exchange_eV": 8.4, "band_gap_with_spin_orbit_eV": 3.23, "gap_type_with_spin_orbit": "indirect", "valence_top_with_spin_orbit_at": "Γ", "least_direct_gap_with_spin_orbit_eV": 3.3}, "measured": ["Measured: band gap 2.0 eV (optical)."], "structure": {"cell": {"a": 10.277, "b": 10.537, "c": 7.426}, "sites": [["Sr", "4a", 0, 0, 0], ["Sr", "4b", 0.25, 0.1921, 0.4456], ["Ge", "4b", 0.25, 0.2749, 0.9635], ["Se", "4b", 0.25, 0.0763, 0.8119], ["Se", "4b", 0.25, 0.4312, 0.7342], ["Se", "8c", 0.0605, 0.2828, 0.1435]], "relaxed_in": "r²SCAN+rVV10", "starting_structure": "a measured one from the Crystallography Open Database"}, "ground_state": {"method": "r²SCAN+rVV10", "program": "dft", "energy_above_hull_meV_per_atom": 0, "band_gap_eV": 2.12, "magnetic_order": "none"}, "notes_on_the_results": {"notes": ["G₀W₀ starts from r²SCAN without rVV10, whose gap on this structure is 2.14 eV.", "Other k-points, in another valley or along a flat band, lie so near an edge in energy that whether the gap is direct is too close to tell. Taken at face value, the valence band is 0.01 eV lower at Γ than at the zone-boundary point k = (0, 1, 0).", "On 16 k-points, with the screening and the empty bands cut off at 100 eV, G₀W₀'s gap is an unconverged 3.25 eV. Extrapolating the mesh, from 8 and 16 points, changes that by +0.02 eV. Extrapolating the basis, by runs with harder PAW files and cutoffs of up to 260 eV on a coarser mesh, and by a remainder that is fitted to higher cutoffs in small cells, changes it by +0.06 eV. The numerical error is about ±0.06 eV, mostly from the basis."]}, "run_times": {"this_property": ["G₀W₀@r²SCAN quasiparticle energies with their ground state, 3 runs (14 atoms): from 25 s (4 k-points, 1,011 bands, 100 eV screening cutoff) to 82 s (8 k-points, 1,011 bands, 100 eV screening cutoff) on 4 vCPUs (AMD EPYC), summing to 2.8 min.", "G₀W₀@r²SCAN quasiparticle energies with their ground state, 2 runs (14 atoms): 42 s (4 k-points, 2,033 bands, 165 eV screening cutoff) and 53 s (16 k-points, 1,011 bands, 100 eV screening cutoff) on 16 vCPUs (AMD EPYC).", "G₀W₀@r²SCAN quasiparticle energies with their ground state (14 atoms, 4 k-points, 3,926 bands, 260 eV screening cutoff): 4.7 min on 60 vCPUs (Intel Xeon).", "r²SCAN+rVV10 single point with band energies (14 atoms, 32 k-points, bands at 4 k-points): 47 s on 4 vCPUs (AMD EPYC 7R43).", "r²SCAN single point, 2 runs (14 atoms): 21 s (32 k-points) and 46 s (96 k-points) on 4 vCPUs (Intel Xeon Platinum 8488C).", "r²SCAN single point with band energies (14 atoms, 32 k-points, bands at 54 k-points): 19 s on 16 vCPUs (AMD EPYC).", "r²SCAN single point with band energies (14 atoms, 32 k-points, bands at 8 k-points): 19 s on 4 vCPUs (AMD EPYC).", "r²SCAN+SOC single point with band energies (14 atoms, 32 k-points, with a search for the band edges over many further k-points): 30 s on 16 vCPUs (AMD EPYC).", "Together these used 5.7 vCPU-hours."]}}